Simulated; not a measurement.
{"formula": "GaSeS", "space_group": "P1", "property": "relaxed structure and formation energy", "method": {"name": "r²SCAN+rVV10", "program": "dft"}, "notes": ["A learned potential took the relaxation's first steps, and DFT finished it. No distortion of lower symmetry was looked for, except any that an order of spins or orbitals brings, so the crystal may be unstable against one.", "The hull is built from a list of measured and predicted phases of these elements, in the same method. Most of those were relaxed by a learned potential and then loosely by DFT, which in a few left the potential's cell as it was.", "A label such as Ga1 counts that element's sites, in the structure's order.", "The formation energy is relative to α-Ga, trigonal Se and orthorhombic S₈.", "Our list of phases has no other structure of this formula, so none was compared.", "The gap in r²SCAN+rVV10 is typically 20 to 30% too narrow, by our tests."], "values": {"formation_energy_eV_per_atom": -0.554, "energy_above_hull_meV_per_atom": 92, "cohesive_energy_eV_per_atom": 3.49, "band_gap_eV": 1.21, "gap_is_direct": false, "least_direct_gap_eV": 1.22, "density_g_per_cm3": 4.3, "volume_Å3_per_atom": 23.29, "magnetic_order": "none", "dimensions_of_bonding": 3, "is_polar": true, "nearest_neighbours_Å": {"Ga–S": 2.2, "Se–Se": 2.39}, "neighbours": {"Ga1": "3 S (1 at 2.24, 1 at 2.35 and 1 at 2.38 Å) and 1 Se at 2.39 Å [GaS₃Se tetrahedron, angles 100 to 115°]", "Ga2": "2 S at 2.20 and 2.33 Å and 2 Se at 2.45 Å [GaS₂Se₂, with angles of 91 to 135°]", "Se1": "1 Se at 2.39 Å and 2 Ga at 2.45 Å", "Se2": "1 Se at 2.39 Å and 1 Ga at 2.39 Å (Se–Se–Ga 90°)", "S1": "2 Ga at 2.20 and 2.24 Å (105° apart)", "S2": "3 Ga (1 at 2.33, 1 at 2.35 and 1 at 2.38 Å)"}, "shortest_distances_of_other_pairs_Å": {"Ga–Ga": 3.52}, "lowest_mixture_of_other_formulas": [{"formula": "Ga2S3", "space_group": "Cc", "share_of_atoms": 0.556, "formation_energy_eV_per_atom": -0.816, "structure_is_from": "the Materials Project"}, {"formula": "Ga2Se3", "space_group": "Cc", "share_of_atoms": 0.278, "formation_energy_eV_per_atom": -0.694, "structure_is_from": "the Materials Project"}, {"formula": "Se", "share_of_atoms": 0.167}], "energy_above_that_mixture_meV_per_atom": 92}, "structure": {"cell": {"a": 3.754, "b": 5.849, "c": 6.846, "alpha": 70.49, "beta": 85.71, "gamma": 80.56}, "sites": [["Ga", "1a", 0, 0, 0], ["Ga", "1a", 0.3156, 0.5752, 0.7415], ["Se", "1a", 0.8247, 0.6757, 0.4974], ["Se", "1a", 0.9075, 0.091, 0.3173], ["S", "1a", 0.1682, 0.5984, 0.0521], ["S", "1a", 0.4832, 0.1596, 0.789]], "relaxed_in": "r²SCAN+rVV10", "before_relaxation": {"source": "a calculated one from the Alexandria database", "space_group": "P1", "cell": {"a": 3.836, "b": 6.124, "c": 7.214, "alpha": 68.18, "beta": 80.22, "gamma": 76.92}, "sites": [["Ga", "1a", 0, 0, 0], ["Ga", "1a", 0.3179, 0.5762, 0.7448], ["Se", "1a", 0.8615, 0.6699, 0.5049], ["Se", "1a", 0.89, 0.081, 0.3114], ["S", "1a", 0.1558, 0.6058, 0.0458], ["S", "1a", 0.5008, 0.1664, 0.7966]]}}, "notes_on_the_results": {"notes": ["Through its 1 Se and 3 S, Ga1 shares corners with 5 Ga (Ga–S–Ga 100 to 110°). Through its 2 Se and 2 S, Ga2 shares corners with 5 Ga (Ga–S/Se–Ga 100 to 110°).", "No moments survive from a start with parallel spins.", "The band gap is indirect, from the zone-boundary point k = (0, 0.5, 0) to a point near k = (0.01, 0.23, −0.1). The least direct gap lies at a point near k = (0.01, 0.22, −0.1). Here k is in the reciprocal axes of the conventional cell."], "on_the_method": {"known_error": "On compounds with a large volume per atom in our tests, it missed measured formation enthalpies by 0.06 eV per atom and volumes by 1.7% on average. Its competing phases and elements may have used any of our builds. Put on one zero, their energies agreed within 0.13 meV per atom in nine of ten, but about one magnetic run in fifty ended in another state."}}, "run_times": {"relaxation_and_ground_state": ["The learned potential PET-MAD, first guess at the structure, which DFT may not use (6 atoms): 12 s on 4 vCPUs (AMD EPYC).", "r²SCAN+rVV10 single point (6 atoms, 72 k-points, spin-polarised): 16 s on 4 vCPUs (AMD EPYC).", "r²SCAN+rVV10 single point (6 atoms, 300 k-points): 9 s on 16 vCPUs (AMD EPYC).", "r²SCAN+rVV10 relaxation (6 atoms, 72 k-points, 9 steps): 10 s on 16 vCPUs (AMD EPYC).", "r²SCAN+rVV10 single point with band energies (6 atoms, 72 k-points, bands at 250 k-points): 7 s on 16 vCPUs (AMD EPYC).", "r²SCAN+rVV10 single point with band energies, 2 runs (6 atoms, 72 k-points): 10 s (bands at 45 k-points) and 11 s (bands at 39 k-points) on 4 vCPUs (AMD EPYC).", "Together these used 10 vCPU-minutes."]}}